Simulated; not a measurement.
{"formula": "Ba11Bi9O30", "space_group": "P-1", "property": "relaxed structure and formation energy", "method": {"name": "r²SCAN", "program": "dft", "known_error": "On oxides and halides in our tests, it missed measured formation enthalpies by 0.07 eV per atom and volumes by 1% on average. Its competing phases and elements may have used any of our builds. Put on one zero, their energies agreed within 0.13 meV per atom in nine of ten, but about one magnetic run in fifty ended in another state."}, "notes": ["The values with spin–orbit coupling rest on a further run, with no atom moved. All the others leave it out. In our tests on four compounds of Pb, formation energies lay 0.12 eV per atom below measured enthalpies on average without the coupling, and 0.03 below with it.", "The hull is built from a list of measured and predicted phases of these elements, in the same method. Most of those were relaxed by a learned potential and then loosely by DFT, which in a few left the potential's cell as it was.", "Without spin–orbit coupling, which lowers free atoms of Tl, Pb, Bi and Po, the cohesive energy is too high.", "The states at the Fermi level are averaged over about 0.1 eV.", "A label such as Ba1 counts that element's sites, in the structure's order.", "The formation energy is relative to bcc Ba, rhombohedral Bi and O₂ molecules.", "Our list of phases has no other structure of this formula, so none was compared."], "caution": "Some of these results are doubtful; see the notes after them.", "structure": {"cell": {"a": 8.767, "b": 10.662, "c": 10.698, "alpha": 80.28, "beta": 66.08, "gamma": 66.43}, "sites": [["Ba", "1a", 0, 0, 0], ["Ba", "2i", 0.0402, 0.3047, 0.1079], ["Ba", "2i", 0.1526, 0.895, 0.3015], ["Ba", "2i", 0.2482, 0.5022, 0.4999], ["Ba", "2i", 0.3609, 0.0935, 0.696], ["Ba", "2i", 0.4488, 0.6932, 0.9009], ["Bi", "1d", 0.5, 0, 0], ["Bi", "2i", 0.0977, 0.596, 0.2049], ["Bi", "2i", 0.1987, 0.2002, 0.4014], ["Bi", "2i", 0.306, 0.7947, 0.5955], ["Bi", "2i", 0.3945, 0.3969, 0.8017], ["O", "2i", 0.0084, 0.2048, 0.8502], ["O", "2i", 0.0294, 0.3439, 0.5855], ["O", "2i", 0.0677, 0.7779, 0.6014], ["O", "2i", 0.1344, 0.4387, 0.7788], ["O", "2i", 0.1998, 0.3871, 0.2657], ["O", "2i", 0.2301, 0.5288, 0.9953], ["O", "2i", 0.2105, 0.0054, 0.531], ["O", "2i", 0.1841, 0.8479, 0.7976], ["O", "2i", 0.2956, 0.9423, 0.0206], ["O", "2i", 0.3391, 0.6178, 0.1874], ["O", "2i", 0.3739, 0.2007, 0.9234], ["O", "2i", 0.3563, 0.0716, 0.2093], ["O", "2i", 0.3994, 0.5857, 0.6577], ["O", "2i", 0.4355, 0.7383, 0.3853], ["O", "2i", 0.4544, 0.183, 0.4203]], "relaxed_in": "r²SCAN", "before_relaxation": {"source": "a calculated one from the Materials Project", "space_group": "P-1", "cell": {"a": 8.883, "b": 10.782, "c": 10.903, "alpha": 81.09, "beta": 66.28, "gamma": 66.62}, "sites": [["Ba", "1a", 0, 0, 0], ["Ba", "2i", 0.0473, 0.3057, 0.1031], ["Ba", "2i", 0.1488, 0.8972, 0.3054], ["Ba", "2i", 0.2499, 0.5011, 0.5018], ["Ba", "2i", 0.3508, 0.0987, 0.6998], ["Ba", "2i", 0.4545, 0.6984, 0.9005], ["Bi", "1d", 0.5, 0, 0], ["Bi", "2i", 0.0992, 0.5949, 0.2049], ["Bi", "2i", 0.2015, 0.1987, 0.4007], ["Bi", "2i", 0.3078, 0.7952, 0.5944], ["Bi", "2i", 0.397, 0.401, 0.802], ["O", "2i", 0.0012, 0.2068, 0.856], ["O", "2i", 0.0071, 0.336, 0.588], ["O", "2i", 0.0495, 0.7872, 0.6273], ["O", "2i", 0.1454, 0.4314, 0.7647], ["O", "2i", 0.1997, 0.385, 0.2698], ["O", "2i", 0.2076, 0.5213, 0.9986], ["O", "2i", 0.21, 0.0038, 0.5214], ["O", "2i", 0.2162, 0.8628, 0.7898], ["O", "2i", 0.262, 0.9771, 0.0479], ["O", "2i", 0.3567, 0.6038, 0.1678], ["O", "2i", 0.3921, 0.2078, 0.9286], ["O", "2i", 0.3996, 0.0774, 0.207], ["O", "2i", 0.4012, 0.5883, 0.6603], ["O", "2i", 0.4111, 0.7292, 0.3876], ["O", "2i", 0.4328, 0.194, 0.4478]]}}, "values": {"formation_energy_eV_per_atom": -2.039, "energy_above_hull_meV_per_atom": 3, "cohesive_energy_eV_per_atom": 4.6, "band_gap_eV": 0.0, "states_at_fermi_level_per_eV_per_atom": 0.14, "unenhanced_sommerfeld_coefficient_mJ_per_K2_per_mol_of_atoms": 0.32, "density_g_per_cm3": 7.67, "volume_Å3_per_atom": 16.76, "magnetic_order": "none", "formation_energy_with_spin_orbit_eV_per_atom": -1.953, "band_gap_with_spin_orbit_eV": 0.0, "states_at_fermi_level_with_spin_orbit_per_eV_per_atom": 0.13, "dimensions_of_bonding": 3, "is_polar": false, "nearest_neighbours_Å": {"Bi–O": 2.04, "Ba–O": 2.49}, "neighbours": {"Ba1": "6 O (4 at 2.49 and 2 at 2.51 Å) [BaO₆ octahedron, angles 84 to 96°]", "Ba2": "9 O at 2.67 to 3.32 Å [2 more O at 3.47 Å]", "Ba3 and Ba6": "11 O at 2.71 to 3.53 Å [1 more O at 3.63 to 3.66 Å]", "Ba4": "12 O at 2.69 to 3.52 Å [distorted BaO₁₂ cuboctahedron]", "Ba5": "12 O at 2.70 to 3.53 Å [distorted BaO₁₂ cuboctahedron]", "Bi1, Bi2 and Bi4": "6 O at 2.04 to 2.17 Å [BiO₆ octahedron]", "Bi3 and Bi5": "6 O at 2.25 to 2.33 Å [BiO₆ octahedron, angles 84 to 98°]", "O1": "1 Bi at 2.04 Å and 4 Ba (2 at 2.49 to 2.70 and 2 at 3.07 to 3.27 Å)", "O2 and O11": "2 Bi at 2.14 to 2.30 Å (150 to 158° apart) and 3 Ba (2 at 2.67 to 2.92 and 1 at 3.34 to 3.42 Å)", "O3, O10 and O15": "2 Bi at 2.14 to 2.33 Å (167 to 170° apart) and 4 Ba at 2.83 to 3.36 Å", "O4": "2 Bi at 2.15 and 2.25 Å (158° apart) and 2 Ba at 2.75 and 2.79 Å", "O5, O7 and O13": "2 Bi at 2.14 to 2.32 Å (156 to 161° apart) and 3 Ba at 2.69 to 3.25 Å", "O6, O12 and O14": "2 Bi at 2.13 to 2.30 Å (159 to 165° apart) and 4 Ba (2 at 2.78 to 2.89 and 2 at 3.24 to 3.43 Å)", "O8": "1 Bi at 2.05 Å and 5 Ba (3 at 2.49 to 2.82 and 2 at 3.37 to 3.53 Å)", "O9": "1 Bi at 2.04 Å and 4 Ba (3 at 2.51 to 2.79 and 1 at 3.50 Å)"}, "shortest_distances_of_other_pairs_Å": {"Ba–Bi": 3.71, "Ba–Ba": 3.81}, "lowest_mixture_of_other_formulas": [{"formula": "BaBiO3", "space_group": "C2/m", "share_of_atoms": 0.7, "formation_energy_eV_per_atom": -1.995, "structure_is_from": "the Materials Project"}, {"formula": "Ba4Bi2O9", "space_group": "P-1", "share_of_atoms": 0.3, "formation_energy_eV_per_atom": -2.152, "structure_is_by_analogy": true}], "energy_above_that_mixture_meV_per_atom": 3}, "notes_on_the_results": {"notes": ["DFT reaches this structure both by itself and after a learned potential has taken the relaxation's first steps. No distortion of lower symmetry was looked for, except any that an order of spins or orbitals brings, so the crystal may be unstable against one.", "The crystal's relaxation moved far from the starting structure.", "Through its 6 to 12 O, each Ba shares faces with 3 to 6 Ba and 0 to 8 Bi, edges with 0 to 4 Ba and 0 to 5 Bi, and corners with 0 to 11 Ba and 0 to 6 Bi. Through its 6 O, each Bi shares faces with 4 to 8 Ba, edges with 0 to 4 Ba, and corners with 0 to 2 Ba and 4 to 6 Bi (Bi–O–Bi 150 to 170°).", "No moments survive from a start with parallel spins.", "Its Fermi level lies about 0.2 eV below a gap of about 0.7 eV, with 1 hole between them for every 50 atoms.", "By the formula's charges, its Bi has a partly filled s shell, so in the real crystal those ions may split into two valences and open a gap. In our tests BaBiO₃, SrBiO₃ and BiO₂ were metals with one Bi site, but had gaps in lower forms with two."]}, "run_times": {"relaxation_and_ground_state": ["The learned potential PET-MAD, first guess at the structure, which DFT may not use (50 atoms): 17 s on 4 vCPUs (AMD EPYC).", "r²SCAN single point, 5 runs (50 atoms): from 22 s (36 k-points, light settings) to 94 s (144 k-points) on 16 vCPUs (AMD EPYC), summing to 4.0 min.", "r²SCAN relaxation, 2 runs (50 atoms): 49 s (3×3×3 k-mesh, 8 steps) and 3.7 min (72 k-points, 10 steps) on 16 vCPUs (AMD EPYC).", "r²SCAN single point (50 atoms, 144 k-points, spin-polarised): 1.9 min on 16 vCPUs (AMD EPYC).", "r²SCAN single point with band energies (50 atoms, 80 k-points, bands at 178 k-points): 3.2 min on 16 vCPUs (AMD EPYC).", "r²SCAN single point with density of states (50 atoms, 36 k-points, 288-point k-mesh for the density of states): 1.8 min on 16 vCPUs (AMD EPYC).", "r²SCAN+SOC single point with density of states (50 atoms, 36 k-points, 288-point k-mesh for the density of states): 8.0 min on 16 vCPUs (AMD EPYC).", "Together these used 6.2 vCPU-hours."]}}